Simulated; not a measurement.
{"formula": "Zn3MnTe4", "space_group": "P-43m", "property": "lattice thermal conductivity", "of": {"temperature_K": 300}, "method": {"name": "the phonons' Boltzmann equation with three-phonon, four-phonon and isotope scattering but none by spins, and wave-like tunnelling between branches, on forces from r²SCAN+rVV10", "program": "The DFT code, phono3py 4.13 and FourPhonon 1.3, with our own scripts for the force constants", "known_error": "In our test of r²SCAN near 300 K on 44 crystals that are bonded in three dimensions, it lay typically 13% above single crystals' measured values and 50% above polycrystals', and one in ten was off by a factor of 2. None of those was a metal or a magnet, or held hydrogen."}, "notes": ["The conductivity is a mean over directions, for the perfect lattice as it is at 0 K, whether or not that survives to this temperature.", "The force constants were fitted to the forces in 40 randomly displaced supercells, with Born charges found by perturbation theory with PBEsol+U, on the crystal as relaxed in that, with a U of 3.9 eV on Mn.", "The strongest bonds set the cubic forces' share, which says little of a loosely held atom.", "The carriers' medians are weighted by the heat that each mode carries, and that of the free path needn't be the product of the other two. These medians follow whichever modes still carry the heat, so more scattering can raise them.", "Branches are counted from the lowest at each wavevector.", "The phonons' mesh has 1,331 wavevectors, and a listed mode's share of the heat is that of all its equivalent wavevectors together. The modes nearest Γ also stand for the longer waves that the mesh misses, so their shares, and those of the lowest frequencies, depend on the mesh. The four-phonon rates are sampled at random, so the lifetime and share of a mode that is scattered mostly that way can be far off.", "Tunnelling between branches is in the conductivity, and is left out of the shares of the heat and of the medians.", "The crystal is taken as perfectly ordered, and any mixing of its elements on one kind of site, as in a solid solution, would usually lower the conductivity, and greatly if their masses differ widely.", "The heat capacity and the diffusivity too are the vibrations' alone.", "Wavevectors q are in the reciprocal axes of the conventional cell.", "The values leave out spin–orbit coupling.", "The remaining notes are on the crystal's structure and ground state.", "Without a U, the gap in r²SCAN+rVV10 of a compound with moments on an open d shell can be several times too narrow.", "With spin–orbit coupling a gap in r²SCAN+rVV10 is usually too narrow, so it needn't be nearer the real one than the gap without.", "r²SCAN+rVV10 can choose the wrong magnetic order, or give one to a crystal that really has none."], "structure": {"cell": {"a": 6.137}, "sites": [["Zn", "3c", 0, 0.5, 0.5], ["Mn", "1a", 0, 0, 0], ["Te", "4e", 0.2541, 0.2541, 0.2541]], "relaxed_in": "r²SCAN+rVV10", "starting_structure": "a calculated one, made by putting other elements into a structure from the Materials Project or the Crystallography Open Database and relaxing it with the learned potential PET-OMat"}, "values": {"conductivity_W_per_m_K": 12, "isotopically_pure_conductivity_W_per_m_K": 13, "conductivity_in_100_nm_grains_W_per_m_K": 4.7, "frequency_below_which_heat_is_carried_in_100_nm_grains_cm-1": {"50%": 47, "90%": 94}, "percent_of_heat_by_the_lowest_three_branches_in_100_nm_grains": 53, "lattice_thermal_diffusivity_mm2_per_s": 9.0, "isochoric_heat_capacity_MJ_per_m3_K": 1.38, "heat_carriers": {"median_free_path_nm": 260, "median_speed_km_per_s": 1.9, "median_lifetime_ps": 140, "percent_of_heat_capacity_that_carries_half_the_heat": 1.0}, "frequency_below_which_heat_is_carried_cm-1": {"50%": 30, "90%": 70}, "percent_of_heat_by_frequency_cm-1": {"0 to 20": 20, "20 to 30": 29, "30 to 40": 20, "40 to 50": 10, "50 to 60": 6, "60 to 70": 5, "70 to 80": 3, "80 to 90": 3, "over 90": 5}, "percent_of_heat_by_branch": {"1": 28, "2": 29, "3": 21, "4": 1, "5": 2, "6": 3, "7 to 24": 15}, "modes_that_carry_the_most_heat": [{"branch": 3, "at": "q = (1/11, 1/11, 0)", "equivalent_wavevectors": 12, "frequency_cm-1": 27, "speed_km_per_s": 3.7, "lifetime_ps": 240, "percent_of_heat": 6.9}, {"branch": 3, "at": "q = (1/11, 0, 0)", "equivalent_wavevectors": 6, "frequency_cm-1": 17, "speed_km_per_s": 3.5, "lifetime_ps": 360, "percent_of_heat": 5.3}, {"branch": 2, "at": "q = (2/11, 1/11, 0)", "equivalent_wavevectors": 24, "frequency_cm-1": 24, "speed_km_per_s": 2.0, "lifetime_ps": 330, "percent_of_heat": 4.5}, {"branch": 1, "at": "q = (2/11, 1/11, 0)", "equivalent_wavevectors": 24, "frequency_cm-1": 19, "speed_km_per_s": 2.0, "lifetime_ps": 270, "percent_of_heat": 3.7}, {"branch": 2, "at": "q = (2/11, 1/11, 1/11)", "equivalent_wavevectors": 24, "frequency_cm-1": 22, "speed_km_per_s": 1.7, "lifetime_ps": 310, "percent_of_heat": 2.8}, {"branch": 1, "at": "q = (2/11, 1/11, 1/11)", "equivalent_wavevectors": 24, "frequency_cm-1": 21, "speed_km_per_s": 1.8, "lifetime_ps": 240, "percent_of_heat": 2.6}, {"branch": 2, "at": "q = (1/11, 0, 0)", "equivalent_wavevectors": 6, "frequency_cm-1": 11, "speed_km_per_s": 2.1, "lifetime_ps": 450, "percent_of_heat": 2.5}, {"branch": 1, "at": "q = (1/11, 0, 0)", "equivalent_wavevectors": 6, "frequency_cm-1": 11, "speed_km_per_s": 2.1, "lifetime_ps": 450, "percent_of_heat": 2.5}], "heat_capacity_weighted_anharmonic_linewidth_percent_of_frequency": 1.1, "cubic_forces_at_classical_thermal_displacements_percent_of_harmonic": 21, "four_phonon_percent_of_heat_carrying_phonons_scattering": 23, "tunnelling_percent_of_conductivity": 2}, "ground_state": {"method": "r²SCAN+rVV10", "program": "dft", "energy_above_hull_meV_per_atom": 18, "magnetic_order": "antiferromagnetic"}, "notes_on_the_results": {"notes": ["The forces are those of the antiferromagnetic state that was calculated, at 0 K. Its spins then have less symmetry than the crystal, so the fit averages the force constants over their domains, and misses the harmonic forces by 1.1%. Heat that the spins carry is left out, and so is their scattering of phonons. That scattering would lower the lattice's part, above all where the spins are disordered. In our test at 300 K, MnF₂, MnO and MnTe, and NiO and Fe₂O₃ with a U, came out at 0.7 to 1.4 times their measured conductivities, but Cr₂O₃ at 3.4 times.", "The conductivity would be 33% higher without four-phonon scattering, and unchanged in the relaxation-time approximation.", "Our own correction for the longest sound waves, which phono3py's mesh samples poorly, gives 10% of the conductivity.", "The grains' walls are taken to scatter every phonon. The conductivity in grains includes 0.13 W/(m K) of tunnelling, which was calculated again with the walls' scattering added to the modes' widths.", "By the fitted force constants, the lowest optical mode at Γ is 53 cm⁻¹, with 53% of its kinetic energy on Te and 47% on Zn; and the lowest mode of the waves that double the cell, at R, is 38 cm⁻¹, with 62% of its kinetic energy on Te and 38% on Zn. Under 40 cm⁻¹ the fit can be off by tens of cm⁻¹, and can hide a weak instability. A mode can be low because its atoms are heavy, so these shares needn't show which atom is held most loosely.", "A separate calculation of its harmonic spectrum, by frozen waves, found no imaginary mode at its own wavevectors."]}, "run_times": {"this_property": ["Drawing of randomly displaced supercells: 1 s on 4 vCPUs (AMD EPYC).", "r²SCAN+rVV10 single point, 44 runs (spin-polarised): from 27 s (48 atoms, 6 k-points) to 1.8 min (80 atoms, 9 k-points) on 16 vCPUs (AMD EPYC), summing to 35 min.", "PBEsol+U single point, 2 runs (16 atoms, spin-polarised): 14 s (24 k-points) and 39 s (90 k-points) on 4 vCPUs (AMD EPYC).", "PBEsol+U relaxation (16 atoms, 24 k-points, spin-polarised, 4 steps): 34 s on 4 vCPUs (AMD EPYC).", "PBEsol+U single point with band energies, 2 runs (16 atoms, 90 k-points, spin-polarised): 21 s (bands at 20 k-points) and 37 s (bands at 58 k-points) on 16 vCPUs (AMD EPYC).", "PBEsol+U DFPT permittivity and Born charges with their ground state (16 atoms, 54 k-points, 128-point k-mesh for the density and further k-points of its own for the field's response, spin-polarised): 69 s on 32 vCPUs (AMD EPYC).", "phono3py and FourPhonon, phonon Boltzmann transport with three-phonon scattering and randomly sampled four-phonon processes, after a fit of force constants to given forces (8 atoms, 1,331 three-phonon q-points): 83 s on 16 vCPUs (AMD EPYC).", "Together these used 11 vCPU-hours."]}}